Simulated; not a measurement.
{"formula": "Ba2SnS4", "space_group": "P2_1/c", "property": "Seebeck coefficient against doping and temperature", "of": {"carriers": "electrons"}, "method": {"name": "Boltzmann equation at a constant relaxation time, on HSE06's bands with spin–orbit coupling, as our own script fitted them to its levels and r²SCAN's", "program": "The DFT code and BoltzTraP2 26.3.1", "known_error": "In our only tests with gaps over 1 eV in r²SCAN, on three oxides and TiCoSb, whose gaps reach 2.2 eV, it fell short of all 14 measured coefficients, typically by a third. Our checks add no k-points between the lines that a note describes, so a value can occasionally be off by several times what they show, above all where many bands cross near an edge, as in a supercell."}, "notes": ["Each mass is that of one parabolic band with as many electrons and the same conductivity or Seebeck coefficient.", "The values without an axis are for grains of all orientations side by side. In so low a symmetry the axes are the conductivity's principal ones, which are found anew at each doping and temperature.", "While one sign of carrier conducts, the coefficient depends on how the relaxation time changes with energy, and not on its length. The second set of values has scattering in proportion to the density of states, which in doped crystals missed measurements by more, nearly always falling short, and sometimes had the wrong sign.", "The highest power factor is sought among the dopings of 10¹⁷ to 10²¹ per cm³ that give the coefficient the carriers' own sign, and leave the Fermi level within 0.5 eV of the gap.", "Doping only moves the Fermi level in the static crystal's bands, which is crude at 10²¹ per cm³. Phonon drag and polarons are left out, and whether the crystal can be so doped or so heated isn't calculated.", "The remaining notes are on the crystal's structure and ground state.", "The gap in r²SCAN+rVV10 is typically 20 to 30% too narrow, by our tests."], "values": {"net_doping_per_cm3": [1e+18, 1e+19, 1e+20, 1e+21], "seebeck_coefficient_microvolt_per_K": {"300 K": [-392, -203, -67, -28], "600 K": [-490, -295, -128, -50], "900 K": [-558, -362, -182, -68]}, "seebeck_coefficient_with_scattering_by_density_of_states_microvolt_per_K": {"300 K": [-339, -154, -26, 52], "600 K": [-425, -231, -61, 52], "900 K": [-482, -286, -101, 37]}, "seebeck_coefficient_by_axis_microvolt_per_K": {"best conducting": {"300 K": [-394, -206, -72, -15], "600 K": [-496, -301, -134, null], "900 K": [-562, -365, -184, -88]}, "second": {"300 K": [-394, -205, -70, -47], "600 K": [-495, -301, -136, null], "900 K": [-571, -375, -198, -54]}, "third": {"300 K": [-385, -196, -52, 31], "600 K": [-469, -273, -95, 8], "900 K": [-522, -324, -138, -24]}}, "conductivity_over_relaxation_time_1e18_per_ohm_m_s": {"300 K": [0.059, 0.58, 4.8, 18], "600 K": [0.051, 0.5, 4.2, 17], "900 K": [0.039, 0.39, 3.3, 15]}, "conductivity_over_relaxation_time_by_axis_1e18_per_ohm_m_s": {"best conducting": {"300 K": [0.076, 0.75, 6.5, 27], "600 K": [0.067, 0.66, 5.8, 24], "900 K": [0.053, 0.52, 4.6, 22]}, "second": {"300 K": [0.062, 0.61, 5.2, 25], "600 K": [0.054, 0.53, 4.6, 24], "900 K": [0.043, 0.43, 3.8, 21]}, "third": {"300 K": [0.04, 0.39, 2.8, 2.5], "600 K": [0.031, 0.3, 2.2, 3.4], "900 K": [0.021, 0.2, 1.6, 3.6]}}, "fermi_level_above_the_conduction_band_bottom_eV": {"300 K": [-0.05, 0.02, 0.15, 0.4], "600 K": [-0.17, -0.04, 0.12, 0.38], "900 K": [-0.31, -0.13, 0.07, 0.35]}, "conductivity_mass_in_electron_masses": {"300 K": [0.47, 0.49, 0.58, 1.6], "600 K": [0.56, 0.57, 0.67, 1.7], "900 K": [0.72, 0.73, 0.85, 1.8]}, "seebeck_mass_in_electron_masses": {"300 K": [0.45, 0.46, 0.5, 0.92], "600 K": [0.49, 0.49, 0.53, 0.84], "900 K": [0.55, 0.55, 0.59, 0.77]}, "highest_power_factor_over_relaxation_time_1e10_W_per_m_K2_s": {"300 K": 2.7, "600 K": 7.0, "900 K": 11}, "doping_at_that_power_factor_per_cm3": {"300 K": 3e+19, "600 K": 8e+19, "900 K": 2e+20}, "seebeck_coefficient_at_that_power_factor_microvolt_per_K": {"300 K": -133, "600 K": -144, "900 K": -155}, "gap_of_these_bands_eV": 3.01}, "structure": {"cell": {"a": 8.543, "b": 8.488, "c": 11.998, "beta": 112.59}, "sites": [["Ba", "4e", 0.0434, 0.2018, 0.3519], ["Ba", "4e", 0.4289, 0.1264, 0.1653], ["Sn", "4e", 0.2991, 0.6871, 0.9901], ["S", "4e", 0.0885, 0.6142, 0.4422], ["S", "4e", 0.2425, 0.0167, 0.6089], ["S", "4e", 0.2711, 0.5979, 0.7944], ["S", "4e", 0.4291, 0.1931, 0.9026]], "relaxed_in": "r²SCAN+rVV10", "starting_structure": "a calculated one from the Materials Project"}, "ground_state": {"method": "r²SCAN+rVV10", "program": "dft", "energy_above_hull_meV_per_atom": 0, "magnetic_order": "none"}, "notes_on_the_results": {"notes": ["The bands are r²SCAN's, corrected by a fit to HSE06's own levels at 34 k-points. Near the edges the fit misses a point that is left out of it by about 2 meV, on average.", "The bands have a gap of 3.01 eV, against a gap of 2.45 eV in r²SCAN with spin–orbit coupling.", "Within 0.3 eV of their bottom, the conduction bands have minima at Γ (one valley).", "The sums count the calculated bands' states within 1.2 eV of the band edges, with BoltzTraP2's limit on the Fermi function's argument (fd._FD_XMAX) set to 60. For the second set, our script finds the mean squared velocity at each energy in bins of 0.005 meV, on up to eight randomly shifted k-meshes.", "BoltzTraP2 interpolated the bands from 650 k-points that symmetry leaves distinct, and misses further points near the edges by about 1 meV. The crystal's lattice planes lie up to 11.1 Å apart, so each k-point near a band edge was put on a line of 16 across the zone, at right angles to those planes. As a check, the sums were repeated with lines of half as many, and with a Fourier series that is smoother from one line to the next, each time with other random shifts. That changes the given tables of Seebeck coefficients and conductivities by 3% or less, with a coefficient's size taken as at least 86 μV/K and at most 500. Any that it changes by over 5%, or doesn't give, is null, as is an axis's coefficient wherever its conductivity is. So is any mass or power factor that rests on one, or itself changes by over 10%, or whose best doping isn't settled."]}, "run_times": {"this_property": ["r²SCAN single point (28 atoms, 12 k-points): 16 s on 4 vCPUs (AMD EPYC).", "r²SCAN single point (28 atoms, 60 k-points): 17 s on 16 vCPUs (AMD EPYC).", "r²SCAN single point with band energies, 2 runs (28 atoms, 12 k-points): 10 s (bands at 5 k-points) and 21 s (bands at 59 k-points) on 16 vCPUs (AMD EPYC).", "r²SCAN+SOC single point with band energies, 7 runs (28 atoms, 12 k-points): from 23 s (bands at 6 k-points) to 64 s (bands at 40 k-points) on 16 vCPUs (AMD EPYC), summing to 6.0 min.", "Gaussian-process model of a hybrid's correction to the bands, 3 runs: 1 to 2 s each on 4 vCPUs (Intel Xeon), summing to 4 s.", "HSE06+SOC single point with band energies, 5 runs (28 atoms, 6 k-points, bands at 6 k-points, light settings): 2.4 to 3.8 min each on 32 vCPUs, summing to 14 min.", "r²SCAN+SOC single point with band energies, 8 runs (28 atoms, 12 k-points): from 2.0 min to 8.7 min (both of those: bands at 66 k-points) on 16 vCPUs (Intel Xeon), summing to 34 min.", "BoltzTraP2, band interpolation and Boltzmann transport, 3 runs (28 atoms, 23 bands): from 13 s (328 irreducible k-points) to 15 s (650 irreducible k-points) on 4 vCPUs (AMD EPYC), summing to 42 s.", "BoltzTraP2, band interpolation and search for valleys (28 atoms, 23 bands, 130 irreducible k-points): 3 s on 4 vCPUs (AMD EPYC).", "Together these used 18 vCPU-hours."]}}